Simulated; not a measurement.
{"formula": "LaPd2Sn2", "space_group": "C2/m", "property": "Bader charges", "method": {"name": "r²SCAN, with Bader's analysis of the density", "program": "our DFT code", "known_error": "In our tests on over 100 crystals, our DFT code's and VASP's mean charges of an element differed by 0.01 e in the median, and by about 0.3 e at most, in perchlorates, where our DFT code's match a calculation with all the electrons."}, "notes": ["A Bader charge is not an oxidation state: in a salt it's usually smaller, and in an alloy it also counts how the atoms share the space.", "Our own script averages the atoms' charges, and gives any maximum of the density on a bond between two like atoms of a non-metal or metalloid to those atoms.", "Electrons between the atoms, as in an electride, count as an atom's unless the density has a maximum there.", "The values leave out spin–orbit coupling."], "caution": "The crystal's structure or ground state is in some doubt; see the notes after the results.", "values": {"mean_charges_e": {"La": 1.61, "Pd": -0.81, "Sn": 0.0}, "mean_basin_volumes_Å3": {"La": 23.9, "Pd": 21.9, "Sn": 23.9}}, "structure": {"cell": {"a": 6.474, "b": 6.812, "c": 6.015, "beta": 119.35}, "sites": [["La", "2a", 0, 0, 0], ["Pd", "4h", 0, 0.2126, 0.5], ["Sn", "4i", 0.393, 0, 0.728]], "relaxed_in": "r²SCAN", "starting_structure": "a calculated one from the Alexandria database"}, "ground_state": {"method": "r²SCAN", "program": "our DFT code", "energy_above_hull_meV_per_atom": 29, "magnetic_order": "none"}, "notes_on_the_results": {"notes": ["The remaining notes are on the crystal's structure and ground state.", "The crystal lies 29 meV per atom above another structure of this formula, one built by analogy with a form of CePd₂Sn₂, in space group P4/nmm."]}, "run_times": {"this_property": ["Our DFT code, r²SCAN single point with Bader charges (5 atoms, 768 k-points): 56 s on 4 vCPUs (Intel Xeon)."]}}